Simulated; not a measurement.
{"formula": "CuGaO2", "space_group": "R-3m", "property": "core-level shift in X-ray photoemission", "of": {"line": "Ga 2p", "reference": "gallium, in space group 64"}, "method": {"name": "r²SCAN without spin–orbit coupling, with a core electron taken out of one atom in a supercell of 64 atoms, and the valence electrons relaxed (ΔSCF). Our own script subtracts the reference crystal's result", "program": "VASP 6.6.1, with our DFT code and pydefect 0.10.1 for a charged supercell's images", "known_error": "In our tests on 16 lines of oxides with a gap, 11 shifts were 0.4 to 1.5 eV above the measured ones, by 1.1 on average, and the others, which were Ti's and those of the narrow-gap Bi₂O₂Se, were up to 0.8 below them."}, "notes": ["The hole leaves the supercell charged. The screening part includes a correction of +0.43 eV for its periodic images, with the electrons' permittivity of 4.5 to 5.9 that our DFT code gives in r²SCAN.", "Counted from the valence band's top, as the known error's measurements of such crystals are too, a shift tells as much of that top as of the atom's charge. Counted from the Fermi level, as most spectra are, the line would lie higher by up to that top's real distance from the conduction band. The top is r²SCAN's, whose error differs between kinds of state, so a small shift between two crystals with unlike tops may be the functional's.", "A positive shift is a higher binding energy than the reference's. The initial-state part is from the level's depth in the ground state, and the screening part is positive where the hole is screened less well than in the reference. Satellites, vibrations and surfaces are left out.", "The level's depth is from the crystal's own cell, and the screening part from two runs of the supercell with the same settings, with the hole and without. There the hole's atom is a species of its own, and the others may have softer PAW files.", "The reference was calculated at its measured structure.", "The remaining notes are on the crystal's structure and ground state.", "r²SCAN puts Cu's and Ag's filled d levels too high, so such a compound's gap is typically 0.8 to 1.5 eV too narrow, and can close."], "values": {"binding_energy_from_the_valence_band_top_eV": 1117.07, "binding_energy_shift_eV": 0.67, "initial_state_part_eV": -1.25, "screening_part_eV": 1.92, "counted_from": "the valence band's top", "reference_counted_from": "the Fermi level"}, "structure": {"cell": {"a": 2.966, "c": 17.149}, "sites": [["Cu", "3a", 0, 0, 0], ["Ga", "3b", 0, 0, 0.5], ["O", "6c", 0, 0, 0.1079]], "relaxed_in": "r²SCAN", "starting_structure": "a calculated one from the Materials Project"}, "ground_state": {"method": "r²SCAN", "program": "our DFT code", "energy_above_hull_meV_per_atom": 0, "magnetic_order": "none"}, "run_times": {"this_property": ["Our DFT code, r²SCAN DFPT permittivity and Born charges with their ground state (4 atoms, 400 k-points, 400-point k-mesh for the density and further k-points of its own for the field's response): 9 s on 4 vCPUs (AMD EPYC).", "pydefect, image-charge correction: 1 s on 4 vCPUs (Intel Xeon).", "Its runs, timed or not, include those on its reference."]}}